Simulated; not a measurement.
{"formula": "Zn17In2", "space_group": "R-3m", "property": "electric field gradients and quadrupole couplings", "method": {"name": "r²SCAN", "program": "dft", "known_error": "In our tests on 74 crystals, 83 quadrupole couplings of various elements lay typically 10% from the measured ones, and within 25% four times in five, though small ones can be far off."}, "notes": ["The gradients are for atoms at rest. Vzz is the tensor's principal value of largest size. A coupling is the size of eQVzz/h, for the isotope's tabulated quadrupole moment Q (Stone, IAEA, INDC(NDS)-0833, 2021). A site's number counts its element's sites in the structure's order.", "Spin–orbit coupling is left out, which can move the gradients at and beside In. In our tests it moved some heavy elements' by next to nothing, and Bi's in Bi₂Se₃ by over half."], "caution": "Some of these results are doubtful; see the notes after them.", "values": {"sites": {"Zn1": {"Vzz_1e21_V_per_m2": null}, "Zn2": {"Vzz_1e21_V_per_m2": -3.91, "asymmetry": 0.8, "isotope": "67Zn", "quadrupole_coupling_size_MHz": 11.5, "highest_NQR_line_MHz": 3.15}, "Zn3": {"Vzz_1e21_V_per_m2": -3.15, "asymmetry": 0.65, "isotope": "67Zn", "quadrupole_coupling_size_MHz": 9.29, "highest_NQR_line_MHz": 2.6}, "Zn4": {"Vzz_1e21_V_per_m2": 2.85, "asymmetry": 0.79, "isotope": "67Zn", "quadrupole_coupling_size_MHz": 8.41, "highest_NQR_line_MHz": 2.3}, "In": {"Vzz_1e21_V_per_m2": -3.16, "asymmetry": 0.0, "Vzz_axis": "along c (towards a neighbouring Zn)", "isotope": "115In", "quadrupole_coupling_size_MHz": 58.9, "highest_NQR_line_MHz": 9.82}}}, "structure": {"cell": {"a": 9.185, "c": 12.528}, "sites": [["Zn", "6c", 0, 0, 0.1075], ["Zn", "9d", 0.5, 0, 0.5], ["Zn", "18f", 0.2885, 0, 0], ["Zn", "18h", 0.1639, 0.8361, 0.4794], ["In", "6c", 0, 0, 0.3472]], "relaxed_in": "r²SCAN", "starting_structure": "a calculated one from the Alexandria database"}, "ground_state": {"method": "r²SCAN", "program": "dft", "energy_above_hull_meV_per_atom": 71, "magnetic_order": "none"}, "notes_on_the_results": {"notes": ["In 10²¹ V/m², Vzz comes out as −0.24 (asymmetry 0.00) at Zn1. That isn't given as a value, since it changes much with the k-points.", "By Löwdin's projections, In's p orbital along the axis of Vzz holds 0.93 electrons, and the two across it 0.94 each on average. These counts move charge from anions to cations, so they compare only between sites with like neighbours, and to about 0.03 electron. In our tests an imbalance of under 0.2 electron followed the gradient poorly.", "At Zn2, Zn3 and Zn4, a coarser mesh of k-points may change the gradient by up to a quarter, or by 0.04 × 10²¹ V/m² where it is small.", "Where the asymmetry is near 1, Vzz's sign and axis say little."]}, "run_times": {"this_property": ["r²SCAN single point with electric field gradients, 2 runs (19 atoms): 14 s (400 k-points) and 31 s (720 k-points) on 16 vCPUs (Intel Xeon).", "r²SCAN single point (19 atoms, 324 k-points): 27 s on 16 vCPUs (Intel Xeon).", "Together these used 19 vCPU-minutes."]}}